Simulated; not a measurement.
{"title": "NH₂(g) + H* → NH₃(g), at a surface C atom on H-covered diamond(001)-2×1", "sort": "abstraction by a radical", "process": "epitaxy on diamond from the vapour, or its doping, pretreatment or contamination", "equation": "NH₂(g) + H* → NH₃(g)", "surface": "H-covered diamond(001)-2×1: rows of dimers, eight to a cell. Each dangling bond bears H. The site is a surface C atom. In the equation, * marks a group on the surface.", "molecules": ["the amino radical"], "series": [{"series": "abstraction by a radical, as the reaction changes (crystal: diamond; face: (001)-2×1; cover of the other sites: H; at a surface C atom)", "what_changes": "the reaction", "here": "NH₂(g) + H* → NH₃(g)"}, {"series": "abstraction by a radical, as the crystal changes (reaction: NH₂(g) + H* → NH₃(g); face: (001)-2×1; cover of the other sites: H)", "what_changes": "the crystal", "here": "diamond, at a surface C atom"}, {"series": "abstraction by a radical, as the face changes (reaction: NH₂(g) + H* → NH₃(g); crystal: diamond; cover of the other sites: H; at a surface C atom)", "what_changes": "the face", "here": "(001)-2×1"}], "method": {"slab": "The slab has 7 atomic layers, and was built at the bulk's r²SCAN+rVV10 lattice constants. Its lowest two layers are held, as is the underside's ending of H on dimers. The top's reconstruction and cover were chosen, and weren't tested against others. For this record DFT relaxed all but the 48 held atoms of the slab's 144 (C₁₁₂H₃₂), in a periodic cell of 10.06 by 10.06 Å at 90° (1.01 nm²) that is 22.5 Å high.", "dft": "Plane-wave PAW DFT in our DFT code, with a cutoff of 510 eV (around which the plane waves fade out), a 2×2 mesh of k-points shifted from Γ by 0.5 and 0.5 of a step, Gaussian smearing of 0.02 eV and a dipole correction. Each gas is one molecule in a box, at the same cutoff. Structures were converged on r²SCAN+rVV10's own forces, to 0.03 eV/Å unless a doubt says otherwise, by our optimiser, in which a learned potential only chooses the next point. Each energy is then a single point with a search for lower electronic states, magnetic ones included. The values in HSE06-D3(BJ), rev-vdW-DF2 and RPBE are such single points on r²SCAN+rVV10's structures, and not those methods' own minima or saddles. RPBE has no dispersion term, so can put a state that dispersion binds, as it does a large adsorbed molecule, far too high.", "search": "Paths were searched with the potential PET-MAD (PET-MAD-S 1.6, learned from r²SCAN without spin), with D3(BJ) added. From 1 choice of reacting atoms it relaxed 106 poses with the bonds half made, tried to climb from 12 of them to saddles, and drove the bonds from 10 other starts, and found 16 paths, repeats included. 2 of the lowest paths were then tried in DFT. The record gives one that runs downhill from the gas if there is one, and otherwise the lowest, preferring those without side reactions. Each saddle has a negative curvature in DFT, and was followed down on both sides. A lower path, or another reaction altogether, may exist. Any barrier between the gas and the path's start wasn't searched for in DFT.", "clusters": "A value “on a cluster” is the slab's in HSE06-D3(BJ), plus the named method's less HSE06-D3(BJ)'s on C4H12N, which is cut from each structure around the reacting atoms, with H on its 8 cut bonds. A gas is its own cluster. Those runs are our DFT code's, all-electron and scalar-relativistic, with the functionals in x2c-TZVPPall with added diffuse functions, and with no counterpoise correction. CCSD(T) is on restricted Hartree–Fock orbitals, with a frozen core and frozen natural orbitals, in x2c-TZVPPall, and MP2 adds the step to x2c-QZVPPall with diffuse functions, without extrapolating. Whatever the cluster leaves out, such as most of a molecule's binding by dispersion, stays the hybrid's. As a test of the cut, the change from r²SCAN+rVV10 to HSE06-D3(BJ) in the barrier differs by 0.00 eV between cluster and slab, or 3% of that value.", "zero_point_terms": "They are harmonic, from the vibrations of 9 atoms at and around the reacting bonds, with all the others held. Each is for r²SCAN+rVV10's own states, and needn't suit a method whose value is between others.", "warnings": "The optimiser's points go through the program's interface for dynamics, which can warn of a trajectory's energy whenever the search jumps to an unrelated structure. A real change of electronic state at a given structure shows against its single point, and is then listed as a doubt."}, "known_errors": ["This sort of step missed our check against measurements. Against 3 measured activation energies for an H atom to take hydrogen from silicon or diamond, with zero-point terms added and the lowest of our mechanisms for each, r²SCAN+rVV10 was off by 0.15 eV on average (131% of their mean size), and too low in each. Most of that error is diamond's, as silicon has almost no barrier.", "In 94 random steps of this kind, a second search with two to four times the tries found a path more than 0.1 eV lower, or one with no barrier, in 6, where barriers averaged 1.0 eV. Six slower ones hadn't ended, and neither search can find a mechanism that wasn't among its routes.", "On our structures, mostly of non-metals, VASP's single points repeated 133 of r²SCAN+rVV10's barriers to 0.008 eV on average (1% of their mean size), and 159 reaction energies to 0.012 eV (1%). A finer k-mesh moved such values by under 0.01 eV on average (under 1%), and by 0.17 eV at most.", "Energies are electronic ones, extrapolated to no smearing, with no zero-point, thermal or entropy terms and no spin–orbit coupling. They hold for this slab and coverage, and the slab's size wasn't varied for this case."], "reacting_bonds": {"site_and_mechanism": "the radical bonds to the H atom", "bonds_to_form": ["N145–H143"], "bonds_to_break": ["C6–H143"]}, "outcome": "One saddle was found on the path. The path's largest rise is from the path's end to the products apart.", "values": [{"quantity": "barrier", "definition": "The energy of the saddle less that of the path's start.", "eV": {"r²SCAN+rVV10": 0.17, "CCSD(T) on a cluster": 0.43, "HSE06-D3(BJ)": 0.24, "rev-vdW-DF2": 0.06, "RPBE": 0.2, "ωB97M-V on a cluster": 0.41}, "agreement": "The slab's 3 methods with dispersion span 0.18 eV, or 106% of r²SCAN+rVV10's value.", "zero_point_term_to_add_eV": {"r²SCAN+rVV10": -0.08}}, {"quantity": "saddle's energy from the gas", "definition": "The energy of the saddle less that of the reactants apart. It's negative where the saddle lies below the gas's level.", "eV": {"r²SCAN+rVV10": 0.01, "CCSD(T) on a cluster": 0.32, "HSE06-D3(BJ)": 0.1, "rev-vdW-DF2": -0.13, "RPBE": 0.23, "ωB97M-V on a cluster": 0.29}, "agreement": "The slab's 3 methods with dispersion disagree on the sign, and span 0.23 eV.", "zero_point_term_to_add_eV": {"r²SCAN+rVV10": -0.04}}, {"quantity": "reverse barrier", "definition": "The energy of the saddle less that of the path's end.", "eV": {"r²SCAN+rVV10": 0.48, "CCSD(T) on a cluster": 0.65, "HSE06-D3(BJ)": 0.55, "rev-vdW-DF2": 0.39, "RPBE": 0.55, "ωB97M-V on a cluster": 0.65}, "agreement": "The slab's 3 methods with dispersion span 0.16 eV, or 33% of r²SCAN+rVV10's value.", "zero_point_term_to_add_eV": {"r²SCAN+rVV10": -0.15}}, {"quantity": "largest rise", "definition": "Each method's own largest rise from one state to a later one, between the reactants and the products, among the states that it calculated. In r²SCAN+rVV10 it's from the path's end to the products apart.", "eV": {"r²SCAN+rVV10": 0.24, "CCSD(T) on a cluster": 0.43, "HSE06-D3(BJ)": 0.24, "rev-vdW-DF2": 0.23, "RPBE": 0.23, "ωB97M-V on a cluster": 0.41}, "agreement": "The slab's 3 methods with dispersion span 0.01 eV, or 4% of r²SCAN+rVV10's value.", "zero_point_term_to_add_eV": {"r²SCAN+rVV10": -0.04}}, {"quantity": "adsorption energy", "definition": "The energy of the path's start less that of the reactants apart. It's negative where the gas binds, before it reacts. Only places near the reacting sites were searched.", "eV": {"r²SCAN+rVV10": -0.16, "CCSD(T) on a cluster": -0.11, "HSE06-D3(BJ)": -0.14, "rev-vdW-DF2": -0.18, "RPBE": 0.03, "ωB97M-V on a cluster": -0.12}, "agreement": "The slab's 3 methods with dispersion agree on the sign, and span 0.04 eV, or 25% of r²SCAN+rVV10's value.", "zero_point_term_to_add_eV": {"r²SCAN+rVV10": 0.05}}, {"quantity": "reaction energy", "definition": "The energy of the products apart less that of the reactants apart. It's negative where the step releases energy. The surface after was relaxed from this path's end, and may not be in its lowest form.", "eV": {"r²SCAN+rVV10": -0.24, "CCSD(T) on a cluster": -0.13, "HSE06-D3(BJ)": -0.22, "rev-vdW-DF2": -0.28, "RPBE": -0.32, "ωB97M-V on a cluster": -0.16}, "agreement": "The slab's 3 methods with dispersion agree on the sign, and span 0.06 eV, or 25% of r²SCAN+rVV10's value. RPBE, without dispersion, has the same sign as r²SCAN+rVV10.", "zero_point_term_to_add_eV": {"r²SCAN+rVV10": 0.07}}, {"quantity": "reaction energy before anything leaves", "definition": "The energy of the path's end less that of the reactants apart.", "eV": {"r²SCAN+rVV10": -0.47, "CCSD(T) on a cluster": -0.33, "HSE06-D3(BJ)": -0.45, "rev-vdW-DF2": -0.52, "RPBE": -0.31, "ωB97M-V on a cluster": -0.37}, "agreement": "The slab's 3 methods with dispersion agree on the sign, and span 0.07 eV, or 15% of r²SCAN+rVV10's value. RPBE, without dispersion, has the same sign as r²SCAN+rVV10.", "zero_point_term_to_add_eV": {"r²SCAN+rVV10": 0.11}}, {"quantity": "desorption energy of what leaves", "definition": "The energy of the products apart less that of the path's end. It includes the surface's relaxation afterwards, and no barrier to it was searched for.", "eV": {"r²SCAN+rVV10": 0.24, "CCSD(T) on a cluster": 0.21, "HSE06-D3(BJ)": 0.23, "rev-vdW-DF2": 0.23, "RPBE": -0.01, "ωB97M-V on a cluster": 0.21}, "agreement": "The slab's 3 methods with dispersion agree on the sign, and span 0.01 eV, or 4% of r²SCAN+rVV10's value.", "zero_point_term_to_add_eV": {"r²SCAN+rVV10": -0.04}}], "rate_constants": {"about": "log₁₀ of rates in s⁻¹ over one saddle at one site, by harmonic transition-state theory. Each takes its method's energies, and r²SCAN+rVV10's quantum vibrations of the atoms that the zero-point terms cover, with those under 50 cm⁻¹ raised to that. The spread is that of the methods with dispersion. It isn't the whole error, since tunnelling, other paths, anharmonic motion and the other atoms' entropy are left out. None is given where a barrier is too low for the theory, or from a molecule that the method binds by under 3kT. They haven't been checked against measurements, and aren't rates of growth or etching.", "tables": [{"of": "From the gas over the saddle. It's for a free site and an ideal gas at 1 Torr, and holds while adsorbed molecules mostly desorb again. None is given where they would mostly fill the site.", "rates": [{"celsius": 700, "log10_per_second": {"r²SCAN+rVV10": 3.6, "CCSD(T) on a cluster": 2.0, "HSE06-D3(BJ)": 3.1, "rev-vdW-DF2": 4.3, "RPBE": 2.4, "ωB97M-V on a cluster": 2.2}, "spread_in_decades": 2.3}, {"celsius": 900, "log10_per_second": {"r²SCAN+rVV10": 3.7, "CCSD(T) on a cluster": 2.4, "HSE06-D3(BJ)": 3.3, "rev-vdW-DF2": 4.3, "RPBE": 2.7, "ωB97M-V on a cluster": 2.5}, "spread_in_decades": 1.9}, {"celsius": 1100, "log10_per_second": {"r²SCAN+rVV10": 3.8, "CCSD(T) on a cluster": 2.7, "HSE06-D3(BJ)": 3.5, "rev-vdW-DF2": 4.3, "RPBE": 3.0, "ωB97M-V on a cluster": 2.8}, "spread_in_decades": 1.6}]}]}, "notes": ["In the potential, 10 of the 16 paths that were found reached the product with no saddle."], "states": {"about": "All of these are r²SCAN+rVV10's, unless a key names another method. An atom's number is its place in the cell, and a bonded neighbour is any atom within about 1.3 times the sum of the covalent radii, which at a saddle can be a mere contact. Energies count from the surface before the step, with any arriving gas far away. An imaginary wavenumber is from DFT's curvature along a direction that the optimiser's model gave, so its size is a lower limit. Stiff vibrations are the harmonic ones above 1300 cm⁻¹, of the atoms around the reacting bonds alone. Atoms' moments are Hirshfeld's. A slab's gap and edges are those of the whole thin slab at its k-points, surface states and underside included, so they aren't the material's own. Those points omit Γ, so they can overstate even the slab's gap, and serve only to compare states. Where a molecule has no bound empty level, its LUMO is a state of its box. The dipole is the whole cell's, and is positive where its positive end is on top.", "in_order": [{"state": "the surface before the step", "is": "a minimum", "lengths_Å": {"C6–H143": 1.09}, "stiff_vibrations_per_cm": [3022, 3035], "bonded_neighbours_Å": {"C6": "H143 1.09, C22 1.54, C26 1.54, C7 1.63", "H143": "C6 1.09"}, "bader_charges_e": {"C6": 0.01, "H143": -0.03}, "gap_eV": {"r²SCAN+rVV10": 4.43, "HSE06-D3(BJ)": 4.77}, "band_edges_from_the_vacuum_eV": {"r²SCAN+rVV10": {"highest_filled": -4.69, "lowest_empty": -0.27}, "HSE06-D3(BJ)": {"highest_filled": -5.15, "lowest_empty": -0.38}}, "dipole_e_Å": 0.1}, {"state": "the arriving gas", "is": "a molecule of NH₂", "stiff_vibrations_per_cm": [1534, 3362, 3455], "bonded_neighbours_Å": {"N145": "H147 1.03, H146 1.03"}, "bader_charges_e": {"N145": -0.67}, "moments_muB": {"molecule": 1.0, "N145": 0.9}, "homo_lumo_gap_eV": {"r²SCAN+rVV10": 3.94, "HSE06-D3(BJ)": 5.17}}, {"state": "the path's start", "is": "a minimum", "energy_eV": -0.16, "lengths_Å": {"N145–H143": 2.17, "C6–H143": 1.1}, "stiff_vibrations_per_cm": [1528, 2930, 3022, 3353, 3444], "bonded_neighbours_Å": {"C6": "H143 1.10, C26 1.54, C22 1.54, C7 1.63", "H143": "C6 1.10", "N145": "H146 1.03, H147 1.03"}, "bader_charges_e": {"C6": 0.0, "H143": 0.01, "N145": -0.7, "sum over the atoms from the gas": -0.03}, "moments_muB": {"cell": 1.0, "N145": 0.84}, "gap_eV": {"r²SCAN+rVV10": 1.18, "HSE06-D3(BJ)": 2.02}, "dipole_e_Å": 0.03}, {"state": "the saddle", "is": "a saddle", "energy_eV": 0.01, "lengths_Å": {"N145–H143": 1.34, "C6–H143": 1.28}, "angles_deg": {"C6–H143–N145": 174}, "imaginary_wavenumber_per_cm": 1266, "stiff_vibrations_per_cm": [1395, 1544, 3021, 3378, 3470], "bonded_neighbours_Å": {"C6": "H143 1.28, C26 1.53, C22 1.53, C7 1.61", "H143": "C6 1.28, N145 1.34", "N145": "H146 1.02, H147 1.02, H143 1.34"}, "bader_charges_e": {"C6": -0.11, "H143": 0.24, "N145": -0.89}, "moments_muB": {"cell": 1.0, "N145": 0.47, "C6": 0.28}, "gap_eV": {"r²SCAN+rVV10": 1.78, "HSE06-D3(BJ)": 2.64}, "dipole_e_Å": -0.06}, {"state": "the path's end", "is": "a minimum", "energy_eV": -0.47, "lengths_Å": {"N145–H143": 1.02, "C6–H143": 2.24}, "stiff_vibrations_per_cm": [1659, 1669, 3016, 3344, 3515, 3575], "bonded_neighbours_Å": {"C6": "C26 1.51, C22 1.51, C7 1.59", "H143": "N145 1.02", "N145": "H146 1.01, H147 1.01, H143 1.02"}, "bader_charges_e": {"C6": -0.1, "H143": 0.37, "N145": -1.08}, "moments_muB": {"cell": 1.0, "C6": 0.6}, "gap_eV": {"r²SCAN+rVV10": 2.46, "HSE06-D3(BJ)": 3.19}, "dipole_e_Å": 0.01}, {"state": "the surface after the step", "is": "a minimum", "stiff_vibrations_per_cm": [3022], "bonded_neighbours_Å": {"C6": "C22 1.51, C26 1.51, C7 1.59"}, "bader_charges_e": {"C6": -0.09}, "moments_muB": {"cell": 1.0, "C6": 0.65}, "gap_eV": {"r²SCAN+rVV10": 2.67, "HSE06-D3(BJ)": 3.39}, "band_edges_from_the_vacuum_eV": {"r²SCAN+rVV10": {"highest_filled": -4.4, "lowest_empty": -1.73}, "HSE06-D3(BJ)": {"highest_filled": -4.83, "lowest_empty": -1.44}}, "dipole_e_Å": 0.03}, {"state": "the leaving gas", "is": "a molecule of NH₃", "lengths_Å": {"N145–H143": 1.01}, "stiff_vibrations_per_cm": [1669, 1670, 3473, 3592, 3593], "bonded_neighbours_Å": {"H143": "N145 1.01", "N145": "H147 1.01, H146 1.01, H143 1.01"}, "bader_charges_e": {"H143": 0.35, "N145": -1.05}, "homo_lumo_gap_eV": {"r²SCAN+rVV10": 6.23, "HSE06-D3(BJ)": 6.76}}]}, "structures": {"about": "Positions in Å of the reacting groups and the atoms that hold them, with the vacuum along +z. The slab is periodic in its plane, so two bonded atoms may be printed a cell apart. The minima and saddles are r²SCAN+rVV10's.", "the path's start": "C6 4.22 3.77 12.17; C7 5.84 3.77 12.18; C22 3.86 2.50 11.38; C26 3.86 5.04 11.38; H143 3.79 3.76 13.19; N145 3.18 4.14 15.24; H146 4.12 4.54 15.40; H147 2.63 4.97 14.99", "the saddle": "C6 4.23 3.77 12.14; C7 5.84 3.77 12.18; C22 3.86 2.50 11.39; C26 3.86 5.04 11.39; H143 3.76 3.71 13.33; N145 3.39 3.70 14.61; H146 4.28 3.98 15.03; H147 2.84 4.57 14.63", "the path's end": "C6 4.25 3.77 12.10; C7 5.84 3.77 12.18; C22 3.85 2.50 11.39; C26 3.85 5.05 11.39; H143 3.44 3.53 14.17; N145 3.09 3.30 15.10; H146 3.91 3.22 15.70; H147 2.59 4.12 15.43"}, "run_times": ["relaxations with the learned potential PET-MAD and D3(BJ) (144 atoms): 45 s on 8 vCPUs (AMD EPYC).", "search for the step's paths with the learned potential PET-MAD and D3(BJ) (147 atoms): 1,076 s on 16 vCPUs (AMD EPYC).", "r²SCAN+rVV10 relaxation in our DFT code, with the learned potential PET-MAD choosing the steps, 3 runs (143 to 147 atoms): 28 to 411 s each on 16 vCPUs (AMD EPYC, Intel Xeon).", "r²SCAN+rVV10 single point in our DFT code, with a search for lower electronic states, 6 runs (143 to 147 atoms): 63 to 437 s each on 16 vCPUs (AMD EPYC, Intel Xeon).", "r²SCAN+rVV10 relaxation of a molecule in our DFT code, with the learned potential PET-MAD choosing the steps, 2 runs (3 to 4 atoms): 18 to 79 s each on 8 vCPUs (AMD EPYC, Intel Xeon).", "r²SCAN+rVV10 single point of a molecule in our DFT code, with a search for lower electronic states, 2 runs (3 to 4 atoms): 23 to 37 s each on 8 vCPUs (AMD EPYC 9755, Intel Xeon).", "r²SCAN+rVV10 search for saddles and their ends in our DFT code, with the learned potential PET-MAD choosing the steps (147 atoms): 2,254 s on 16 vCPUs (Intel Xeon).", "rev-vdW-DF2 single point of a molecule in our DFT code, with a search for lower electronic states, 2 runs (3 to 4 atoms): 14 to 15 s each on 8 vCPUs (AMD EPYC, AMD EPYC 9755).", "RPBE single point of a molecule in our DFT code, with a search for lower electronic states, 2 runs (3 to 4 atoms): 6 to 31 s each on 8 vCPUs (AMD EPYC 9755, Intel Xeon).", "HSE06-D3(BJ) single point of a molecule in our DFT code, with a search for lower electronic states, 2 runs (3 to 4 atoms): 16 to 20 s each on 8 vCPUs (AMD EPYC 9755, Intel Xeon).", "rev-vdW-DF2 single point in our DFT code, with a search for lower electronic states (144 atoms): 40 s on 16 vCPUs (AMD EPYC).", "RPBE single point in our DFT code, with a search for lower electronic states (144 atoms): 26 s on 16 vCPUs (AMD EPYC).", "HSE06-D3(BJ) single point in our DFT code, with a search for lower electronic states (144 atoms): 16 s on one H100.", "rev-vdW-DF2 single points on 4 structures in our DFT code, with a search for lower electronic states (147 atoms): 544 s on 16 vCPUs (Intel Xeon).", "RPBE single points on 4 structures in our DFT code, with a search for lower electronic states (147 atoms): 248 s on 16 vCPUs (AMD EPYC).", "HSE06-D3(BJ) single points on 4 structures in our DFT code, with a search for lower electronic states (147 atoms): 58 s on one H100.", "r²SCAN+rVV10 force constants by finite differences in our DFT code, 5 runs (143 to 147 atoms): 212 to 1,013 s each on 16 vCPUs (AMD EPYC, Intel Xeon).", "r²SCAN+rVV10 force constants by finite differences in our DFT code, 2 runs (3 to 4 atoms): 78 to 87 s each on 8 vCPUs (AMD EPYC, AMD EPYC 9755).", "single points of a molecule or a capped cluster in HSE06-D3(BJ), ωB97M-V, r²SCAN+rVV10, in a triple-zeta basis, in our DFT code, 7 runs (3 to 17 atoms): 2 to 21 s each on 8 vCPUs (AMD EPYC, AMD EPYC 9755).", "CCSD(T) of a molecule or a capped cluster in a triple-zeta basis, with MP2 in a quadruple-zeta one, in our DFT code, 7 runs (3 to 17 atoms): 2 to 223 s each on 8 vCPUs (AMD EPYC, AMD EPYC 9755)."]}